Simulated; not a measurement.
{"formula": "SrCd2MnF8", "space_group": "I-4", "property": "band gap", "method": {"name": "HSE06, without phonons or spin–orbit coupling", "program": "dft"}, "notes": ["The least direct gap is taken within one spin.", "Excitations within a partly filled d shell can absorb light far below this gap.", "Coordinates of k are in the reciprocal axes of the conventional cell.", "The remaining notes are on the crystal's structure and ground state.", "r²SCAN+U can choose the wrong magnetic order, or give one to a crystal that really has none."], "caution": "The crystal's structure or ground state is in some doubt; see the notes after the results.", "values": {"band_gap_eV": 4.31, "gap_type": "indirect", "valence_top_at": "zone-boundary point k = (0, 0, 1)", "conduction_bottom_at": "Γ", "least_direct_gap_eV": 4.35, "least_direct_gap_at": "Γ", "sizes_of_the_largest_moments_within_atomic_spheres_μB": {"Mn": 4.27}}, "structure": {"cell": {"a": 5.472, "c": 10.961}, "sites": [["Sr", "2a", 0, 0, 0], ["Cd", "2b", 0, 0, 0.5], ["Cd", "2c", 0, 0.5, 0.25], ["Mn", "2d", 0, 0.5, 0.75], ["F", "8g", 0.2117, 0.2609, 0.3818], ["F", "8g", 0.2237, 0.7229, 0.8593]], "relaxed_in": "r²SCAN+U (U = 1.7 eV on Mn)", "starting_structure": "a calculated one from the Alexandria database"}, "ground_state": {"method": "r²SCAN+U", "program": "dft", "energy_above_hull_meV_per_atom": 31, "band_gap_eV": 3.14, "magnetic_order": "ferromagnetic", "kind_of_order_is_decided_in_this_method": false}, "notes_on_the_results": {"notes": ["Both edges belong to the majority spin.", "The remaining notes are on the crystal's structure and ground state.", "The magnetic order is undecided, since the lowest states are too close to rank with confidence.", "The gap depends on the order: in r²SCAN+U and on the same k-points, another state, with opposed spins and no net moment, has a gap that is 0.17 eV wider."], "on_the_method": {"known_error": "We have no test on such salts of divalent manganese, and in our tests on ten ionic halides without moments, to which it gave 4 to 6 eV, HSE06 was 1.1 to 2.6 eV narrower than the measured band gap."}}, "run_times": {"this_property": ["HSE06 single point with band energies (12 atoms, 32 k-points, bands at 3 k-points, spin-polarised): 38 s on 16 vCPUs (Intel Xeon)."]}}